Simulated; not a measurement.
{"formula": "YMg14Zr", "space_group": "P-6m2", "property": "orbital make-up of the electronic states", "method": {"name": "r²SCAN, with Löwdin's projections of the states", "program": "our DFT code", "known_error": "In our tests on 61 crystals, our DFT code and VASP agreed within 0.05 eV on a centre and 1 point on a share nine times in ten, but another choice of orbitals often changes a share by 10 to 60% of itself, and typically moves a centre by 0.1 eV, or by 0.3 for an early metal's d and 0.7 for a metal's p."}, "notes": ["Our DFT code projects the states on free atoms' orbitals, made orthogonal by Löwdin's method, and our own script averages over energy, so counts and shares are approximate.", "A shell's centre is the mean energy of the middle 80% of its filled states, over all its element's atoms, and its marks are the means around their 10% and 90% points. Its count includes its share of the bonds, so a formally empty shell has one too.", "Energies are from the Fermi level, and states are counted down to −17 eV. A shell may have gaps between its marks, so its centre is a mean and needn't be a level. Weight in a distant band can pull a mark far out, and the centre too.", "Densities of states are of both spins, and are converged to about 5%, except beside narrow peaks and in dips. Those at the Fermi level are averaged over about 0.1 eV, so beside a steep edge they take in its tail.", "The d shell of Y is wide enough to take in part of the neighbours' states, so its weight in the filled states and at the Fermi level can be too high.", "The remaining notes are on the crystal's structure and ground state.", "r²SCAN can give a metal moments that are too large, or that the real one lacks, and can choose the wrong order."], "caution": "Some of these results are doubtful; see the notes after them.", "structure": {"cell": {"a": 6.501, "c": 10.23}, "sites": [["Y", "1a", 0, 0, 0], ["Mg", "2h", "1/3", "2/3", 0.2449], ["Mg", "3j", 0.5051, 0.4949, 0], ["Mg", "3k", 0.5014, 0.4986, 0.5], ["Mg", "6n", 0.8336, 0.1664, 0.2562], ["Zr", "1b", 0, 0, 0.5]], "relaxed_in": "r²SCAN", "starting_structure": "a calculated one from the Alexandria database"}, "values": {"filled_shells": {"Y 4d": {"electrons_per_atom": 3.1, "centre_eV": -1.25, "lower_mark_eV": -3.3, "upper_mark_eV": -0.2}, "Zr 4d": {"electrons_per_atom": 3.9, "centre_eV": -1.11, "lower_mark_eV": -2.9, "upper_mark_eV": -0.2}}, "states_at_the_fermi_level_per_eV_per_atom": 0.58, "mean_states_per_eV_per_atom_in_ranges_from_the_fermi_level": {"−1.5 to 0 eV": 0.55, "−0.3 to 0 eV": 0.57, "0 to 0.3 eV": 0.6, "0 to 1.5 eV": 0.59}, "shares_at_the_fermi_level_percent": {"Y 4d": 22, "Zr 4d": 21, "the rest": 57}, "states_at_the_fermi_level_per_eV_per_atom_of_its_element": {"Y 4d": 2.03, "Zr 4d": 1.96}}, "ground_state": {"method": "r²SCAN", "program": "our DFT code", "energy_above_hull_meV_per_atom": 65, "magnetic_order": "ferromagnetic", "kind_of_order_is_decided_in_this_method": false}, "notes_on_the_results": {"notes": ["Within 1.5 eV of the Fermi level the density of states, per eV and atom and averaged over about 0.1 eV, is highest (0.71) at +1.20 eV. Within 1.5 eV of the Fermi level it is lowest (0.47) at −0.60 eV.", "The rest of the states lies in shells that aren't named, such as most elements' outer s, or in no orbital, as between the atoms. At the Fermi level it is so large that the named shells are a poor description. Most metals' empty p shells aren't projected on, so their neighbours' counts and shares take in part of that weight.", "The remaining notes are on the crystal's structure and ground state.", "Another structure of this formula, one from the Materials Project in space group Amm2, lies 6 meV per atom below the crystal.", "The magnetic order is undecided, since the lowest states are too close to rank with confidence."]}, "run_times": {"this_property": ["Our DFT code, r²SCAN single point with density of states (16 atoms, 196 k-points, 1,008-point k-mesh for the density of states, spin-polarised): 60 s on 16 vCPUs (AMD EPYC)."]}}